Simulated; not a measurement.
{"formula": "CsKHfS3", "space_group": "C2/c", "property": "refractive index and optical absorption", "method": {"name": "r²SCAN+rVV10 by independent particles, moved to HSE06's gap, without excitons, local fields, phonons or spin–orbit coupling", "program": "dft", "known_error": "In our tests on 54 crystals with direct gaps over 1.2 eV, it missed the refractive index measured below the gap by 3% on average, while Abbe numbers were about a quarter too high, and absorption near the edge was often only half the measured."}, "notes": ["The onsets share the error of HSE06's gap. In our tests on 150 semiconductors to which it gave 1 to 4 eV, HSE06 missed the measured gap by 0.3 eV on average, and was up to about 1 eV too narrow in ionic ones.", "Coordinates of k are in the reciprocal axes of the conventional cell.", "The remaining notes are on the crystal's structure and ground state.", "The gap in r²SCAN+rVV10 is typically 20 to 30% too narrow, by our tests."], "values": {"refractive_index_at_long_wavelengths": 2.07, "electronic_permittivity": 4.26, "refractive_index_at_589_nm": 2.17, "refractive_index_at_589_nm_by_polarisation": {"nearly perpendicular to the bc plane": 2.05, "along b": 2.19, "at 7° from c": 2.25}, "birefringence_at_long_wavelengths": 0.147, "birefringence_at_589_nm": 0.198, "abbe_number": 13, "onset_of_direct_absorption_at_1_per_μm_eV": 3.35, "onset_above_band_gap_eV": 0.14, "onset_of_direct_absorption_at_10_per_μm_eV": 3.71, "direct_absorption_at_589_nm_per_μm": 0, "efficiency_of_an_ideal_solar_cell_0.5_μm_thick_by_direct_absorption_percent": 1.9}, "structure": {"cell": {"a": 7.404, "b": 14.793, "c": 6.873, "beta": 102.64}, "sites": [["Cs", "4e", 0, 0.2565, 0.25], ["K", "4e", 0, 0.5896, 0.25], ["Hf", "4e", 0, 0.9529, 0.25], ["S", "4e", 0, 0.7936, 0.25], ["S", "8f", 0.217, 0.0398, 0.5038]], "relaxed_in": "r²SCAN+rVV10", "starting_structure": "a calculated one from the Alexandria database"}, "ground_state": {"method": "r²SCAN+rVV10", "program": "dft", "energy_above_hull_meV_per_atom": 21, "magnetic_order": "none"}, "notes_on_the_results": {"notes": ["Every transition is moved up by 0.64 eV, which makes the least direct gap 3.35 eV, as in HSE06. The band gap in HSE06 is 3.21 eV, and without phonons nothing is absorbed between the two.", "The transition across r²SCAN+rVV10's least direct gap, at the zone-boundary point k = (0, 1, 0), is weak: its Kane energy 2|p|²/m is 0.52 eV, as a mean over polarisations. The first transition at that point whose mean Kane energy is 1 eV or more lies 1.50 eV higher.", "Some polarisation reaches 1 per μm at 3.35 eV, and at 3.56 eV all of them do, a spread of 0.22 eV. The first polarisation lies at 29° from c and the last along a, 77° apart.", "Up to 10 eV, the mean ε₂, smoothed by 0.1 eV, has peaks of 3.1 at 4.0 eV, 5.1 at 5.2 eV and 5.6 at 7.8 eV."]}, "run_times": {"this_property": ["HSE06 single point with band energies (12 atoms, 24 k-points, bands at 4 k-points): 17 s on 16 vCPUs (AMD EPYC).", "r²SCAN+rVV10 single point with independent-particle optics (12 atoms, 48 k-points, 137 bands, k·p interpolation between the k-points): 43 s on 4 vCPUs (AMD EPYC).", "r²SCAN+rVV10 single point with independent-particle optics (12 atoms, 48 k-points, 1 k-point for the optics, 37 empty bands): 27 s on 4 vCPUs (AMD EPYC).", "Together these used 9.2 vCPU-minutes."]}}